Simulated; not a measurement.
{"formula": "K4Au6S5", "space_group": "P-62c", "property": "electric field gradients and quadrupole couplings", "method": {"name": "r²SCAN+rVV10", "program": "dft", "known_error": "These runs use's own PAW data, which differ from the ground state's."}, "notes": ["The gradients are for atoms at rest. Vzz is the tensor's principal value of largest size. A coupling is the size of eQVzz/h, for the isotope's tabulated quadrupole moment Q (Stone, IAEA, INDC(NDS)-0833, 2021). A site's number counts its element's sites in the structure's order.", "Spin–orbit coupling is left out, which can move the gradients at and beside Au. In our tests it moved some heavy elements' by next to nothing, and Bi's in Bi₂Se₃ by over half.", "The remaining notes are on the crystal's structure and ground state.", "The gap in r²SCAN+rVV10 is typically 20 to 30% too narrow, by our tests.", "With spin–orbit coupling a gap in r²SCAN+rVV10 is usually too narrow, so it needn't be nearer the real one than the gap without."], "caution": "The crystal's structure or ground state is in some doubt; see the notes after the results.", "values": {"sites": {"K1": {"Vzz_1e21_V_per_m2": -1.28, "asymmetry": 0.0, "isotope": "39K", "quadrupole_coupling_size_MHz": 1.87, "highest_NQR_line_MHz": 0.935}, "K2": {"Vzz_1e21_V_per_m2": 1.67, "asymmetry": 0.22, "isotope": "39K", "quadrupole_coupling_size_MHz": 2.44, "highest_NQR_line_MHz": 1.23}, "Au": {"Vzz_1e21_V_per_m2": -50.0, "asymmetry": 0.23, "Vzz_axis": "towards a neighbouring S", "isotope": "197Au", "quadrupole_coupling_size_MHz": 661, "highest_NQR_line_MHz": 333}, "S1": {"Vzz_1e21_V_per_m2": -3.98, "asymmetry": 0.0, "isotope": "33S", "quadrupole_coupling_size_MHz": 6.68, "highest_NQR_line_MHz": 3.34}, "S2": {"Vzz_1e21_V_per_m2": -11.9, "asymmetry": 0.43, "isotope": "33S", "quadrupole_coupling_size_MHz": 19.9, "highest_NQR_line_MHz": 10.2}}}, "structure": {"cell": {"a": 9.542, "c": 9.824}, "sites": [["K", "2a", 0, 0, 0], ["K", "6h", 0.0653, 0.4188, 0.25], ["Au", "12i", 0.1636, 0.717, 0.584], ["S", "4f", "1/3", "2/3", 0.0526], ["S", "6h", 0.2538, 0.2261, 0.25]], "relaxed_in": "r²SCAN+rVV10", "starting_structure": "a measured one from the Crystallography Open Database"}, "ground_state": {"method": "r²SCAN+rVV10", "program": "dft", "energy_above_hull_meV_per_atom": 0, "magnetic_order": "none"}, "notes_on_the_results": {"notes": ["By Löwdin's projections in the DFT code, Au's d orbitals hold 9.69 electrons, and dxy + dx²−y² − (dxz + dyz)/2 − dz² is +0.25, with z along the axis of Vzz. These counts move charge from anions to cations, so they compare only between sites with like neighbours, and to about 0.03 electron. A positive imbalance makes Vzz more positive, but uneven p orbitals, which aren't counted, often outweigh it.", "The gradient at Au is less sure than the known error says. Those of linear gold(I) were 11 to 38% too small, and those of square-planar gold(III) up to 1.9 mm/s off, most of all where the measured one is near zero.", "The remaining notes are on the crystal's structure and ground state.", "Learned potentials relaxed some other structures of this formula and put them higher, and DFT didn't calculate them, so one may still be lower.", "The ground state's band edges weren't searched for again with spin–orbit coupling, so its gap with that may be too wide."]}, "run_times": {"this_property": ["r²SCAN+rVV10 single point with electric field gradients (30 atoms, 4×4×4 k-mesh): 89 s on 4 vCPUs (Intel Xeon).", "r²SCAN+rVV10 single point (30 atoms, 4×4×4 k-mesh): 33 s on 16 vCPUs (AMD EPYC).", "Together these used 15 vCPU-minutes."]}}